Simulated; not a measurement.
{"formula": "Ca3TiNb3N8", "space_group": "R-3m", "property": "plasma frequency and Fermi velocity", "method": {"name": "r²SCAN", "program": "The DFT code and BoltzTraP2 26.3.1", "known_error": "In our tests on 28 metals, its plasma frequencies missed the measured ones by 13% in the median and were mostly too high, most of all in the magnets Fe and FeSn, at 1.7 and 2.6 times the measured."}, "notes": ["BoltzTraP2 interpolated the bands from 146 irreducible k-points. The sums over the Fermi surface are at 300 K, without spin–orbit coupling. The plasma frequency is Drude's, unscreened. All electrons are taken to have one mean free path λ, which isn't calculated. Correlations that make electrons heavier are left out."], "structure": {"cell": {"a": 6.23, "c": 16.746}, "sites": [["Ca", "9d", 0.5, 0, 0.5], ["Ti", "3a", 0, 0, 0], ["Nb", "9e", 0.5, 0, 0], ["N", "6c", 0, 0, 0.2615], ["N", "18h", 0.1649, 0.8351, 0.0659]], "relaxed_in": "r²SCAN", "starting_structure": "a calculated one from the Alexandria database"}, "values": {"plasma_frequency_eV": 2.99, "rms_fermi_velocity_1e5_m_per_s": 5.05, "resistivity_times_mean_free_path_1e-16_ohm_m2": 28.0, "lowest_plasma_frequency_eV": 2.72, "highest_plasma_frequency_eV": 3.11, "resistivity_times_mean_free_path_along_best_axis_1e-16_ohm_m2": 26.5, "resistivity_times_mean_free_path_along_worst_axis_1e-16_ohm_m2": 31.5}, "ground_state": {"method": "r²SCAN", "program": "dft", "energy_above_hull_meV_per_atom": 41, "magnetic_order": "none"}, "notes_on_the_results": {"notes": ["The plasma frequency is 3.11 eV in the ab plane and 2.72 along c, with a root mean square of 2.99. On their own k-mesh, these sums have 0.17 states per eV and atom at the Fermi level.", "The resistivity times λ is 26.5 × 10⁻¹⁶ Ω m² in the ab plane and 31.5 along c, with a harmonic mean of 28.0."]}, "run_times": {"this_property": ["r²SCAN single point with band energies, 3 runs (15 atoms, 320 k-points): from 8 s (bands at 49 k-points) to 22 s (bands at 320 k-points) on 16 vCPUs (AMD EPYC), summing to 44 s.", "BoltzTraP2, band interpolation and Boltzmann transport, 2 runs (15 atoms, 3 bands): 2 s (49 irreducible k-points) and 2 s (146 irreducible k-points) on 4 vCPUs (Intel Xeon).", "Together these used 12 vCPU-minutes."]}}